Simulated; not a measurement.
{"formula": "Na2AgSrF8", "space_group": "P-1", "property": "effective masses", "method": {"name": "r²SCAN without spin–orbit coupling or phonons, as the bare bands' conductivity masses, averaged over each edge's carriers at 300 K", "program": "The DFT code and BoltzTraP2 26.3.1"}, "notes": ["A carrier's mass is the harmonic mean over directions.", "The distance to the next band is the least at one k-point, among the states within 0.1 eV of the edge.", "The moments are held in their order, which a real crystal may have lost at 300 K. Another order, even of nearly the same energy, can halve or double a heavy mass.", "Values are capped at 50 mₑ. A heavier mass is only rough, and the interpolation's noise can make it far too light.", "The remaining notes are on the crystal's structure and ground state.", "r²SCAN can choose the wrong magnetic order, or give one to a crystal that really has none."], "caution": "Some of these results are doubtful; see the notes after them.", "values": {"electron_mass_mₑ": 19, "electron_masses_by_direction_mₑ": {"at 19° from the normal to the ac plane": 8.2, "at 31° from a": "over 50", "at 9° from [101]": "over 50"}, "electron_density_of_states_mass_mₑ": 12, "effective_density_of_conduction_states_at_300_K_per_cm3": 1e+21, "distance_to_the_next_conduction_band_of_its_spin_eV": 0.0, "hole_mass_mₑ": 2.7, "hole_masses_by_direction_mₑ": {"along b": 0.93, "at 2° from the normal to the bc plane": 21, "normal to the ab plane": "over 50"}, "hole_density_of_states_mass_mₑ": 8.2, "effective_density_of_valence_states_at_300_K_per_cm3": 5.9e+20, "distance_to_the_next_valence_band_of_its_spin_eV": 0.37}, "structure": {"cell": {"a": 4.127, "b": 5.438, "c": 7.508, "alpha": 89.91, "beta": 88.36, "gamma": 84.26}, "sites": [["Na", "2i", 0.4815, 0.5152, 0.7463], ["Ag", "1a", 0, 0, 0], ["Sr", "1b", 0, 0, 0.5], ["F", "2i", 0.0732, 0.2455, 0.2166], ["F", "2i", 0.1125, 0.2019, 0.7965], ["F", "2i", 0.3932, 0.7781, 0], ["F", "2i", 0.4853, 0.2537, 0.5093]], "relaxed_in": "r²SCAN", "starting_structure": "a calculated one from the Alexandria database"}, "ground_state": {"method": "r²SCAN", "program": "dft", "energy_above_hull_meV_per_atom": 53, "magnetic_order": "antiferromagnetic", "kind_of_order_is_decided_in_this_method": false}, "notes_on_the_results": {"notes": ["Electrons: 8.19 mₑ at 19° from the normal to the ac plane, 55 at 31° from a and 56 at 9° from [101], with a harmonic mean of 19.0. Their density-of-states mass, with all bands and valleys, is 11.9 mₑ. At the edge's own wavevector, the next band of its spin lies 0.11 eV higher. Among the states within 0.1 eV of the edge, that vertical distance falls to zero.", "Holes: 0.93 mₑ along b, 20.6 at 2° from the normal to the bc plane and over 2800 normal to the ab plane, with a harmonic mean of 2.67. Their density-of-states mass, with all bands and valleys, is 8.20 mₑ. At the edge's own wavevector, the next band of its spin lies 0.54 eV lower. Among the states within 0.1 eV of the edge, that vertical distance falls to about 0.37 eV.", "The gap of these bands, 0.43 eV, is well under HSE06's, 1.51, so their edges may be other states than the real ones, or have other shapes.", "The magnetic cell is twice as large as the crystal's primitive cell. That folds the bands, so the next band can be the same one, brought from another wavevector.", "The remaining notes are on the crystal's structure and ground state.", "The magnetic order is undecided, since the lowest states are too close to rank with confidence.", "Without a U, the gap in r²SCAN of a compound with moments on an open d shell can be several times too narrow."], "on_the_method": {"known_error": "We have no test on magnets or on bands as narrow as its electrons', whose masses depend strongly on the functional, and whose real carriers often hop as small polarons."}}, "run_times": {"this_property": ["r²SCAN single point with band energies, 6 runs (24 atoms, 120 k-points, spin-polarised): from 12 s (bands at 1 k-point) to 39 s (bands at 320 k-points) on 16 vCPUs (AMD EPYC), summing to 2.7 min.", "BoltzTraP2, band interpolation and Boltzmann transport (24 atoms, 12 bands, 619 irreducible k-points): 7 s on 4 vCPUs (AMD EPYC).", "Together these used 44 vCPU-minutes."]}}